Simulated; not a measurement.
{"formula": "Pd2Au6Ga", "space_group": "P-1", "property": "Mössbauer parameters", "of": {"nucleus": "197Au"}, "method": {"name": "r²SCAN", "program": "dft", "known_error": "Those of linear gold(I) were 11 to 38% too small, and those of square-planar gold(III) up to 1.9 mm/s off, most of all where the measured one is near zero."}, "notes": ["Spin–orbit coupling is left out, which can move the gradients at and beside Au. In our tests it moved some heavy elements' by next to nothing, and Bi's in Bi₂Se₃ by over half.", "Where the asymmetry is near 1, the signs and Vzz's axis say little."], "structure": {"cell": {"a": 5.052, "b": 5.05, "c": 6.139, "alpha": 77.33, "beta": 86.58, "gamma": 80.86}, "sites": [["Pd", "2i", 0.3012, 0.6878, 0.3096], ["Au", "2i", 0.129, 0.5798, 0.7672], ["Au", "2i", 0.2346, 0.124, 0.5621], ["Au", "2i", 0.4207, 0.224, 0.1089], ["Ga", "1a", 0, 0, 0]], "relaxed_in": "r²SCAN", "starting_structure": "a calculated one from the Alexandria database"}, "values": {"sites": {"Au1": {"isomer_shift_mm_per_s": null, "quadrupole_splitting_mm_per_s": -0.84, "Vzz_1e21_V_per_m2": -7.58, "asymmetry": 0.51, "Vzz_axis": "at 36° to its shortest bond (to Au)"}, "Au2": {"isomer_shift_mm_per_s": null, "quadrupole_splitting_mm_per_s": -0.69, "Vzz_1e21_V_per_m2": -6.08, "asymmetry": 0.67, "Vzz_axis": "at 39° to its shortest bond (to Au)"}, "Au3": {"isomer_shift_mm_per_s": null, "quadrupole_splitting_mm_per_s": 0.83, "Vzz_1e21_V_per_m2": 6.88, "asymmetry": 0.91, "Vzz_axis": "at 22° to its shortest bond (to Ga)"}}}, "ground_state": {"method": "r²SCAN", "program": "dft", "energy_above_hull_meV_per_atom": 85, "magnetic_order": "none"}, "notes_on_the_results": {"notes": ["The parameters are for atoms at rest. Velocities are for the γ ray of 77.3 keV. The splitting has the sign of eQVzz, for the ground level's tabulated quadrupole moment Q of +547 mb (Stone, IAEA, INDC(NDS)-0833, 2021). A site's number counts its element's sites in the structure's order.", "At Au1 the isomer shift comes out as +0.17 mm/s.", "At Au2 the isomer shift comes out as −0.15 mm/s.", "At Au3 the isomer shift comes out as +0.11 mm/s.", "By Löwdin's projections in the DFT code, Au1's d orbitals hold 9.73 electrons, and dxy + dx²−y² − (dxz + dyz)/2 − dz² is −0.01, with z along the axis of Vzz; Au2's d orbitals hold 9.74 electrons, and dxy + dx²−y² − (dxz + dyz)/2 − dz² is 0.00, with z along the axis of Vzz; Au3's d orbitals hold 9.72 electrons, and dxy + dx²−y² − (dxz + dyz)/2 − dz² is +0.03, with z along the axis of Vzz. These counts move charge from anions to cations, so they compare only between sites with like neighbours, and to about 0.03 electron. A positive imbalance makes Vzz more positive, but uneven p orbitals, which aren't counted, often outweigh it.", "The isomer shift is against a source in Pt, from the density at the nucleus by a straight line that is fitted to the measured shifts of 12 sites. It misses those by nearly a fifth of their range, so the shift isn't given as a value."]}, "run_times": {"this_property": ["r²SCAN single point with electric field gradients (9 atoms, 2,688 k-points): 2.3 min on 16 vCPUs (Intel Xeon).", "r²SCAN single point with electric field gradients on a coarser k-mesh as a check (9 atoms, 1,352 k-points): 83 s on 16 vCPUs (Intel Xeon).", "r²SCAN single point (9 atoms, 640 k-points): 17 s on 16 vCPUs (AMD EPYC).", "Together these used 64 vCPU-minutes."]}}